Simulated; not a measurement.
{"formula": "YNiGe2", "space_group": "Cmcm", "property": "surface energy and work function", "of": {"face": "(1 3 1)", "termination": "Ni, with Ge at 0.42 Å beneath it as cut"}, "method": {"name": "r²SCAN on a slab", "program": "dft", "known_error": "In our r²SCAN tests, work functions were 0.2 eV too low on average and up to 0.7 (37 faces of 16 crystals), and five elements' mean surface energies within 21% of measurement; compounds' are untested."}, "notes": ["The slab has no spin, so any moment that Ni would take up at the face is left out.", "The surface stress is rough: in our test on one face of a metal, it went from 0.8 to 1.9 N/m with the mesh and the thickness.", "The cut breaks 18.3 Y–Ge (3.11 to 3.23 Å), 7.3 Ni–Ge (2.37 Å), 7.3 Y–Ni (3.14 Å) and 1.8 Ge–Ge (2.49 Å) bonds per nm², for the two new faces together.", "The slab is bare and stoichiometric. A learned potential (PET-OMat) chose its cut and starting positions, from which r²SCAN relaxed it. A reconstruction may have been missed, and no other thickness was tried."], "values": {"surface_energy_J_per_m2": 1.07, "work_function_eV": 4.1, "tensile_surface_stress_averaged_over_directions_N_per_m": 1.6, "outer_atoms_move_out_from_slab_middle_A": {"Ni": -0.39}}, "structure": {"cell": {"a": 4.093, "b": 16.66, "c": 4.127}, "sites": [["Y", "4c", 0, 0.1081, 0.25], ["Ni", "4c", 0, 0.321, 0.25], ["Ge", "4c", 0, 0.4581, 0.25], ["Ge", "4c", 0, 0.7491, 0.25]], "relaxed_in": "r²SCAN", "starting_structure": "a calculated one from the Materials Project", "slab": {"atoms": 32, "thickness_A": 10.3, "surface_cell": {"a": 5.81, "b": 9.52, "gamma": 99.0}}}, "ground_state": {"method": "r²SCAN", "program": "dft", "energy_above_hull_meV_per_atom": 0, "magnetic_order": "none"}, "run_times": {"this_property": ["The learned potential PET-OMat, first guess at the structure, which DFT may not use (8 atoms): 8 s on 4 vCPUs (AMD EPYC).", "The learned potential PET-OMat, screening and relaxations of candidate slabs, 3 runs (at most 112 atoms): from 26 s (1 face) to 3.4 min (14 faces) on 16 vCPUs (AMD EPYC), summing to 4.3 min.", "r²SCAN relaxation in a fixed cell, 3 runs (cell with vacuum, 5 steps): from 18 s (16 atoms, 81 k-points) to 98 s (32 atoms, 28 k-points) on 16 vCPUs (AMD EPYC), summing to 2.8 min.", "r²SCAN single point, 6 runs: from 25 s (8 atoms, 1,568 k-points) to 67 s (32 atoms, 60 k-points, cell with vacuum) on 16 vCPUs (AMD EPYC), summing to 4.7 min.", "Together these used 3.1 vCPU-hours.", "These runs were for 3 cuts of its faces together."]}}